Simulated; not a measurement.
{"material": "amorphous Co₇₃Nb₁₆Fe₆Si₅", "nominal_atomic_percent": {"Co": 73.0, "Fe": 6.0, "Nb": 16.0, "Si": 5.0}, "how_its_cells_were_made": "The learned potential PET-OMat-S 1.0 cooled 4 melts of about 100 atoms (starting temperature 1800 to 2300 K) at 20 to 25 K/ps, with its pressure corrected to DFT's, to 45% of their starting temperature, and then to 300 K in a few ps. VASP, in r²SCAN at one k-point, with collinear spin from a ferromagnetic start, then relaxed each glass's atoms and volume at 0 K. So fast a quench leaves more disorder than a real glass has, and the composition may really crystallise or unmix.", "cell": "Number 1 of 4. One cell's values scatter about the glass's.", "atoms_in_the_cell": {"Co": 72, "Fe": 6, "Nb": 16, "Si": 5}, "structure": {"method": "A learned potential's quench, relaxed in r²SCAN by VASP.", "cubic_cell_side_angstrom": 10.623, "positions_angstrom": {"Co": [[9.0, 3.04, 3.35], [8.32, 6.52, 4.9], [10.55, 10.09, 6.31], [8.15, 9.83, 5.36], [6.69, 9.52, 9.5], [0.8, 7.96, 6.85], [7.71, 7.79, 0.74], [0.7, 5.42, 1.83], [4.09, 8.47, 10.46], [4.83, 0.6, 7.47], [6.74, 5.59, 1.19], [2.58, 0.16, 9.61], [7.36, 1.42, 6.17], [8.15, 8.6, 3.27], [2.83, 1.91, 7.82], [4.89, 2.66, 8.89], [8.84, 2.01, 1.12], [3.96, 6.58, 8.85], [9.09, 2.23, 7.68], [5.52, 4.98, 8.1], [3.1, 7.75, 6.72], [4.34, 7.34, 4.64], [3.89, 5.54, 6.33], [6.13, 6.94, 9.74], [9.15, 4.52, 8.29], [8.99, 4.44, 1.34], [10.27, 6.69, 8.58], [10.27, 7.42, 0.26], [3.41, 4.26, 1.51], [8.68, 10.51, 7.63], [0.48, 0.88, 0.33], [4.48, 9.06, 8.29], [10.07, 5.28, 3.82], [4.5, 9.46, 5.84], [10.19, 7.83, 4.79], [5.54, 0.78, 4.92], [2.79, 6.3, 2.79], [5.4, 0.99, 2.47], [10.42, 1.28, 2.71], [3.31, 0.98, 5.68], [4.64, 2.26, 0.57], [2.26, 10.12, 7.3], [4.92, 0.39, 9.87], [1.63, 1.5, 4.12], [8.69, 4.01, 5.73], [6.66, 7.94, 5.36], [7.11, 3.49, 7.34], [2.55, 3.46, 5.64], [3.6, 10.4, 1.1], [1.86, 3.93, 3.31], [8.48, 8.19, 9.21], [9.52, 1.38, 5.18], [3.25, 4.27, 8.2], [6.84, 1.24, 8.55], [0.34, 3.2, 1.53], [1.62, 9.08, 0.46], [2.23, 8.25, 8.91], [5.37, 7.24, 7.07], [10.13, 5.83, 6.35], [0.51, 1.19, 8.52], [1.03, 1.48, 6.3], [0.17, 5.01, 10.14], [3.6, 10.59, 3.55], [6.28, 5.32, 5.58], [4.02, 2.48, 3.77], [6.56, 2.93, 4.39], [8.48, 5.89, 10.18], [4.76, 4.66, 10.32], [5.75, 9.38, 3.82], [6.94, 0.94, 0.47], [9.99, 2.9, 9.89], [1.43, 10.22, 2.45]], "Fe": [[3.52, 8.46, 2.45], [7.56, 4.91, 3.5], [1.79, 6.04, 7.84], [6.36, 7.04, 3.1], [9.06, 8.19, 6.9], [8.94, 6.63, 2.25]], "Nb": [[7.29, 3.5, 9.85], [4.87, 3.05, 6.3], [2.5, 1.8, 1.8], [4.54, 4.88, 3.77], [2.24, 6.34, 0.11], [9.31, 9.77, 1.21], [0.05, 9.43, 9.06], [0.7, 3.72, 7.54], [7.63, 6.22, 7.61], [1.73, 5.97, 4.99], [6.03, 9.38, 1.39], [1.98, 9.17, 4.84], [6.5, 3.19, 1.89], [0.73, 7.83, 2.55], [2.06, 3.02, 10.02], [7.75, 0.65, 3.24]], "Si": [[10.09, 9.97, 3.91], [0.25, 3.36, 4.88], [4.66, 6.54, 1.23], [8.88, 0.8, 9.73], [6.61, 9.52, 7.13]]}}, "density": {"method": "The volume that VASP's r²SCAN gave after the learned potential's quench.", "known_error": "Against 31 measured amorphous metals it was 3% high on average, and its root-mean-square error in a change was 9%.", "g_per_cm3": 8.59}}